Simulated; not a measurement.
{"formula": "K2GeTeS2", "space_group": "C2/m", "property": "effective masses", "method": {"name": "r²SCAN+rVV10 without spin–orbit coupling or phonons, as the bare bands' conductivity masses, averaged over each edge's carriers at 300 K", "program": "The DFT code and BoltzTraP2 26.3.1", "known_error": "In our tests against HSE06 with spin–orbit coupling, r²SCAN's mean masses were 8% off for the electrons of 12 semiconductors and 13% off for the holes of nine, which were mostly too light."}, "notes": ["A carrier's mass is the harmonic mean over directions.", "The distance to the next band is the least at one k-point, among the states within 0.1 eV of the edge.", "Spin–orbit coupling on its heavy atoms can change the masses markedly.", "Coordinates of k are in the reciprocal axes of the conventional cell.", "The remaining notes are on the crystal's structure and ground state.", "The gap in r²SCAN+rVV10 is typically 20 to 30% too narrow, by our tests."], "values": {"electron_mass_mₑ": 0.94, "electron_masses_by_direction_mₑ": {"along b": 0.78, "at 16° from the normal to the ab plane": 0.79, "at 16° from a": 1.6}, "electron_density_of_states_mass_mₑ": 0.95, "effective_density_of_conduction_states_at_300_K_per_cm3": 2.3e+19, "conduction_bottom_at": "zone-boundary point k = (1, 0, −0.5)", "distance_to_the_next_conduction_band_eV": 0.8, "hole_mass_mₑ": 1.2, "hole_masses_by_direction_mₑ": {"along b": 0.94, "at 5° from c": 1.0, "at 5° from the normal to the bc plane": 2.0}, "hole_density_of_states_mass_mₑ": 1.2, "effective_density_of_valence_states_at_300_K_per_cm3": 3.2e+19, "valence_top_at": "zone-boundary point k = (1, 0, 0)", "distance_to_the_next_valence_band_eV": 0.42}, "structure": {"cell": {"a": 13.405, "b": 6.881, "c": 9.85, "beta": 126.06}, "sites": [["K", "4i", 0.0746, 0, 0.3688], ["K", "4i", 0.2727, 0, 0.145], ["Ge", "4i", 0.3795, 0, 0.817], ["Te", "4i", 0.3981, 0, 0.5766], ["S", "4g", 0, 0.2533, 0], ["S", "4i", 0.2018, 0, 0.7738]], "relaxed_in": "r²SCAN+rVV10", "starting_structure": "a calculated one, made by putting other elements into a structure from the Materials Project or the Crystallography Open Database and relaxing it with the learned potential PET-OMat"}, "ground_state": {"method": "r²SCAN+rVV10", "program": "dft", "energy_above_hull_meV_per_atom": 14, "magnetic_order": "none"}, "run_times": {"this_property": ["r²SCAN+rVV10 single point with band energies, 5 runs (12 atoms, 30 k-points): from 6 s (bands at 46 k-points) to 28 s (bands at 211 k-points) on 16 vCPUs, summing to 1.7 min.", "BoltzTraP2, band interpolation and Boltzmann transport (12 atoms, 4 bands, 475 irreducible k-points): 5 s on 4 vCPUs (Intel Xeon).", "Together these used 28 vCPU-minutes."]}}